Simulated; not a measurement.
{"conductor": "Rh (fcc)", "space_group": "Fm-3m (225)", "shape": "a free-standing (100) film", "atoms_in_the_bare_cut's_repeat": "Rh7", "nominal_thickness_nm_at_r²SCAN's_lattice": 1.33, "series": ["The (100) films of Rh (fcc)"], "about": "The ballistic conductance counts the channels that are open along the current, with the atoms at rest. It's the most that this perfect periodic structure could pass, with ideal contacts, and isn't a resistivity: a real line conducts far less once it's longer than a mean free path, and roughness can scatter its surface's states most.", "method": "Plane-wave PAW DFT in VASP, in r²SCAN, PBEsol, RPBE and PBEsol+SOC, at 450 eV, with the datasets Rh_pv, about 15 Å of vacuum and no dipole correction. The structure is r²SCAN's, and in PBEsol and RPBE it's scaled evenly to that method's own bulk volume, without being relaxed again. PBEsol+SOC adds spin–orbit coupling to PBEsol's converged potential, without further self-consistency. The self-consistent run, which gives the work function, has a Gaussian smearing of 0.06 eV, and k-points that span 60 Å or more. In its fixed potential we took the bands and their slopes at 1369 k-points in r²SCAN, on a mesh that is 3 times as fine near the Fermi level. Our own script then continued each level linearly across its cell of that mesh, found the chemical potential at 300 K, and averaged the number of open channels over the electrons' energies. The bulk's values are calculated likewise, along the same direction. The nominal thickness is that of a layer that holds the conductor's atoms at the bulk's mean volume for an atom. The excess energy is at 0 K, over as much of the bulk crystal as its atoms make. 1 fΩ m² is 10⁻¹⁵ Ω m², and one quantum is 77.5 µS.", "structure_found_by": "It's a flat cut through the crystal. It keeps r²SCAN's bulk lattice along its plane, in the shortest repeat. PBEsol relaxed all its atoms, both as cut and from a shaken start with no symmetry. The shaken one ended no lower, to within 4 meV, so r²SCAN then relaxed the other. Longer repeats and other packings weren't searched, so it needn't be the lowest form, and a real film might reconstruct or break up. r²SCAN's relaxation has 0.1 eV of smearing, and k-points that span 40 Å or more. With those it also tried a start with parallel moments and one with mixed signs. No moment of 0.1 μB stayed that lowers the cell by 3 meV, so the final runs start with no spin.", "tests": "Our sums gave free electrons' exact conductance within 1% in one, two and three dimensions, but they can miscount at a node or a small gap, usually upwards, unless the mesh there is very fine. Several metals' bulk conductances are within about 1% of those that a second code, our DFT code, gave by another method, and CoSi's and CuAl2's within 3%. A finer mesh moved most tested bulks' by at most about 1%. In seven films, of Cu, Ru, Mo, NiAl, MoP, CoSi and NbAs, a cutoff of 600 eV, 5 Å more vacuum, denser k-points or a finer mesh for the bands moved r²SCAN's conductance by at most 1.1%, its excess energy by 0.4% and its work function by 0.03 eV (0.7%). ", "lab_check": "The conductance hasn't been checked against measurements. The work functions missed our check, on 24 clean faces of ten elements, in films of 1.5 nm or more, against Derry, Kern and Worth's recommended values (as arXiv:1902.07811 quotes them). On average r²SCAN's were 0.28 eV (5.9%) off, PBEsol's 0.20 eV (4.2%) and RPBE's 0.41 eV (8.7%), mostly too low, where our mark was 5%. Their changes between faces were 38 to 43% off, against a mark of 35%, though about 89% had the right sign.", "results": {"r²SCAN": {"ballistic_conductance_along": {"[011]": {"in_quanta_of_2e2_over_h_per_nm_of_width": 29.4, "per_area_of_the_cross_section_per_fOhm_m2": 1.71, "the_bulk's_per_fOhm_m2": 2.31, "over_the_bulk's": 0.739, "quanta_with_the_chemical_potential_shifted_by_eV": {"-0.2": 32.7, "-0.1": 31.0, "+0.1": 30.6, "+0.2": 31.4}, "conductivity_over_the_bulk's_if_all_states_had_one_lifetime": 0.588}, "[001]": {"in_quanta_of_2e2_over_h_per_nm_of_width": 31.4, "per_area_of_the_cross_section_per_fOhm_m2": 1.83, "the_bulk's_per_fOhm_m2": 2.38, "over_the_bulk's": 0.769, "quanta_with_the_chemical_potential_shifted_by_eV": {"-0.2": 34.2, "-0.1": 32.9, "+0.1": 32.8, "+0.2": 33.4}, "conductivity_over_the_bulk's_if_all_states_had_one_lifetime": 0.588}}, "density_of_states_at_the_chemical_potential_per_eV_and_atom_of_the_conductor": 1.29, "the_bulk's_density_of_states": 1.23, "work_function_eV": 5.08, "excess_energy_eV_per_atom": 0.336, "excess_energy_per_nominal_surface_J_m2": 2.6}, "PBEsol": {"lengths_scaled_by": 0.9935, "ballistic_conductance_along": {"[011]": {"in_quanta_of_2e2_over_h_per_nm_of_width": 29.4, "per_area_of_the_cross_section_per_fOhm_m2": 1.72, "the_bulk's_per_fOhm_m2": 2.33, "over_the_bulk's": 0.741, "quanta_with_the_chemical_potential_shifted_by_eV": {"-0.2": 32.7, "-0.1": 31.3, "+0.1": 31.4, "+0.2": 32.3}, "conductivity_over_the_bulk's_if_all_states_had_one_lifetime": 0.599}, "[001]": {"in_quanta_of_2e2_over_h_per_nm_of_width": 31.5, "per_area_of_the_cross_section_per_fOhm_m2": 1.85, "the_bulk's_per_fOhm_m2": 2.39, "over_the_bulk's": 0.772, "quanta_with_the_chemical_potential_shifted_by_eV": {"-0.2": 34.2, "-0.1": 33.3, "+0.1": 33.8, "+0.2": 34.5}, "conductivity_over_the_bulk's_if_all_states_had_one_lifetime": 0.599}}, "density_of_states_at_the_chemical_potential_per_eV_and_atom_of_the_conductor": 1.27, "the_bulk's_density_of_states": 1.24, "work_function_eV": 5.2, "excess_energy_eV_per_atom": 0.356, "excess_energy_per_nominal_surface_J_m2": 2.79}, "RPBE": {"lengths_scaled_by": 1.0128, "ballistic_conductance_along": {"[011]": {"in_quanta_of_2e2_over_h_per_nm_of_width": 28.9, "per_area_of_the_cross_section_per_fOhm_m2": 1.66, "the_bulk's_per_fOhm_m2": 2.26, "over_the_bulk's": 0.735, "quanta_with_the_chemical_potential_shifted_by_eV": {"-0.2": 32.4, "-0.1": 30.7, "+0.1": 30.6, "+0.2": 30.9}, "conductivity_over_the_bulk's_if_all_states_had_one_lifetime": 0.587}, "[001]": {"in_quanta_of_2e2_over_h_per_nm_of_width": 31.1, "per_area_of_the_cross_section_per_fOhm_m2": 1.78, "the_bulk's_per_fOhm_m2": 2.33, "over_the_bulk's": 0.766, "quanta_with_the_chemical_potential_shifted_by_eV": {"-0.2": 33.7, "-0.1": 32.6, "+0.1": 32.9, "+0.2": 32.9}, "conductivity_over_the_bulk's_if_all_states_had_one_lifetime": 0.587}}, "density_of_states_at_the_chemical_potential_per_eV_and_atom_of_the_conductor": 1.43, "the_bulk's_density_of_states": 1.38, "work_function_eV": 4.87, "excess_energy_eV_per_atom": 0.278, "excess_energy_per_nominal_surface_J_m2": 2.1}, "PBEsol+SOC": {"lengths_scaled_by": 0.9935, "ballistic_conductance_along": {"[011]": {"in_quanta_of_2e2_over_h_per_nm_of_width": 28.0, "per_area_of_the_cross_section_per_fOhm_m2": 1.64, "the_bulk's_per_fOhm_m2": 2.28, "over_the_bulk's": 0.719, "quanta_with_the_chemical_potential_shifted_by_eV": {"-0.2": 30.5, "-0.1": 29.4, "+0.1": 29.5, "+0.2": 29.5}, "conductivity_over_the_bulk's_if_all_states_had_one_lifetime": 0.557}, "[001]": {"in_quanta_of_2e2_over_h_per_nm_of_width": 30.2, "per_area_of_the_cross_section_per_fOhm_m2": 1.77, "the_bulk's_per_fOhm_m2": 2.35, "over_the_bulk's": 0.754, "quanta_with_the_chemical_potential_shifted_by_eV": {"-0.2": 32.4, "-0.1": 31.6, "+0.1": 31.5, "+0.2": 31.4}, "conductivity_over_the_bulk's_if_all_states_had_one_lifetime": 0.557}}, "density_of_states_at_the_chemical_potential_per_eV_and_atom_of_the_conductor": 1.29, "the_bulk's_density_of_states": 1.24}}, "agreement_on_the_conductance_per_area": {"[011]": {"range_across_methods_as_percent_of_their_mean": 5, "it_is": "below the bulk's in every method"}, "[001]": {"range_across_methods_as_percent_of_their_mean": 4, "it_is": "below the bulk's in every method"}}, "inside_the_film": {"about": "In r²SCAN. The shares of the conductance along [011] weigh each state by its projections on the atoms' spheres, which favour d orbitals.", "layers": 7, "spacings_of_the_top_layers_in_the_bulk_and_here_A": [[1.902, 1.824], [1.902, 1.902], [1.902, 1.909]], "percent_of_the_conductance_by_layer_from_the_top": [["Rh", 16.0], ["Rh", 13.8], ["Rh", 12.8], ["Rh", 15.0], ["Rh", 12.8], ["Rh", 13.8], ["Rh", 16.0]]}, "structure_in_r²SCAN": {"repeat_A": [[2.6902, 0.0, 0.0], [0.0, 2.6902, 0.0]], "currents'_directions": {"[011]": [1.0, 0.0, 0.0], "[001]": [0.707, 0.707, 0.0]}, "atoms_A": [["Rh", 0.0, 0.0, 7.565], ["Rh", 1.345, 1.345, 9.389], ["Rh", 0.0, 0.0, 11.291], ["Rh", 1.345, 1.345, 13.2], ["Rh", 0.0, 0.0, 15.109], ["Rh", 1.345, 1.345, 17.011], ["Rh", 0.0, 0.0, 18.835]]}, "run_times": ["r²SCAN relaxation of a bulk crystal, in VASP, 2 runs (1 atoms): 15 to 30 s each on 16 vCPUs (AMD EPYC).", "r²SCAN bands of a bulk crystal, in VASP (1 atoms): 231 s on 16 vCPUs (Intel Xeon).", "PBEsol relaxation of a bulk crystal, in VASP, 2 runs (1 atoms): 5 to 12 s each on 16 vCPUs (AMD EPYC).", "PBEsol bands of a bulk crystal, in VASP (1 atoms): 99 s on 16 vCPUs (AMD EPYC).", "RPBE relaxation of a bulk crystal, in VASP, 2 runs (1 atoms): 14 to 16 s each on 16 vCPUs (AMD EPYC).", "RPBE bands of a bulk crystal, in VASP (1 atoms): 103 s on 16 vCPUs (AMD EPYC).", "PBEsol bands with spin–orbit coupling of a bulk crystal, in VASP (1 atoms): 323 s on 16 vCPUs (AMD EPYC).", "PBEsol relaxation of a film, in VASP, 2 runs (7 atoms): 128 to 256 s each on 16 vCPUs (AMD EPYC).", "r²SCAN relaxation of a film, in VASP (7 atoms): 329 s on 16 vCPUs (AMD EPYC).", "r²SCAN single point of a film, in VASP, 2 runs (7 atoms): 445 to 1,436 s each on 16 vCPUs (AMD EPYC, Intel Xeon).", "r²SCAN bands of a film, in VASP (7 atoms): 3,536 s on 16 vCPUs (AMD EPYC).", "r²SCAN single point of a bulk crystal, in VASP (1 atoms): 55 s on 16 vCPUs (AMD EPYC).", "PBEsol bands of a film, in VASP (7 atoms): 1,202 s on 16 vCPUs (AMD EPYC).", "PBEsol single point of a bulk crystal, in VASP (1 atoms): 31 s on 16 vCPUs (AMD EPYC).", "RPBE bands of a film, in VASP (7 atoms): 1,407 s on 16 vCPUs (Intel Xeon).", "RPBE single point of a bulk crystal, in VASP (1 atoms): 21 s on 16 vCPUs (AMD EPYC).", "PBEsol bands with spin–orbit coupling of a film, in VASP (7 atoms): 5,883 s on 16 vCPUs (AMD EPYC)."]}